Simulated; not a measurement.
{"formula": "Sr2Ag(AsO4)2", "space_group": "C2/m", "property": "lattice thermal conductivity", "of": {"temperature_K": 300}, "method": {"name": "the phonons' Boltzmann equation with three-phonon, four-phonon and isotope scattering but none by spins, and wave-like tunnelling between branches, on forces from r²SCAN", "program": "The DFT code, phono3py 4.13 and FourPhonon 1.3, with our own scripts for the force constants", "known_error": "Our test against measurement left out runs that failed such a check."}, "notes": ["The crystal is taken as perfectly ordered, and any mixing of its elements on one kind of site, as in a solid solution, would usually lower the conductivity, and greatly if their masses differ widely.", "An element's sites are numbered in the order in which the structure lists them.", "Wavevectors q are in the reciprocal axes of the conventional cell.", "The remaining notes are on the crystal's structure and ground state.", "r²SCAN can choose the wrong magnetic order, or give one to a crystal that really has none."], "caution": "Some of these results are doubtful; see the notes after them.", "structure": {"cell": {"a": 12.043, "b": 5.409, "c": 6.699, "beta": 108.06}, "sites": [["Ag", "2a", 0, 0, 0], ["Sr", "4i", 0.3319, 0, 0.2792], ["As", "4i", 0.3494, 0, 0.7798], ["O", "4i", 0.216, 0, 0.6024], ["O", "4i", 0.4536, 0, 0.6644], ["O", "8j", 0.142, 0.2522, 0.0565]], "relaxed_in": "r²SCAN", "starting_structure": "a calculated one, made by putting other elements into a structure from the Materials Project or the Crystallography Open Database and relaxing it with the learned potential PET-OMat"}, "values": {"conductivity_W_per_m_K": null}, "ground_state": {"method": "r²SCAN", "program": "dft", "energy_above_hull_meV_per_atom": 21, "magnetic_order": "antiferromagnetic"}, "notes_on_the_results": {"notes": ["The conductivity isn't settled, since the fitted force constants miss the harmonic forces by 30.5%, where the limit is 15%. That is a failure of the fit, which in a magnet or a metal can come of the electrons changing their state as the atoms move.", "The solution itself came to 2.02 W/(m K), as a mean over directions. That and the figures below may be far off, and count as no values. The force constants were fitted to the forces in 54 randomly displaced supercells, with Born charges found by perturbation theory with PBEsol+U, on the crystal as relaxed in that, with a U of 5 eV on Ag.", "By direction, the solution came to 2.05 W/(m K) along a, 2.35 along b and 1.60 along c, and its principal values are 1.60, 2.11 and 2.35. The lowest lies 2° from c.", "The forces are those of the antiferromagnetic state that was calculated, at 0 K. Its spins then have less symmetry than the crystal, so the fit averages the force constants over their domains, and misses the harmonic forces by 30.5%. Heat that the spins carry is left out, and so is their scattering of phonons. That scattering would lower the lattice's part, above all where the spins are disordered. In our test at 300 K, MnF₂, MnO and MnTe, and NiO and Fe₂O₃ with a U, came out at 0.7 to 1.4 times their measured conductivities, but Cr₂O₃ at 3.4 times.", "The heat capacity is 2.00 MJ/(m³ K). In displacements as large as classical thermal motion's, the cubic forces are 17% of the harmonic ones. The strongest bonds set that figure, which says little of a loosely held atom. Over all the modes, most of which carry little heat, the phonons' widths are on average 3.5% of their frequencies. Four-phonon collisions make 3% of the scattering of those that carry the heat.", "Half of the heat is carried by phonons below 50 cm⁻¹, and nine tenths below 380, in a spectrum that reaches 917 and whose widest gap runs from 514 to 729. Half is carried by free paths of over 10 nm, in modes that hold 1.4% of the heat capacity. Half is carried by phonons that are faster than 2.3 km/s, and half by those that live longer than 4.1 ps. These medians follow whichever modes still carry the heat, so more scattering can raise them.", "By frequency, in steps of 100 cm⁻¹ from zero, the shares of the heat are 75, 11, 2, 3, 4, 0, 0 and 4%, with 1% above 800. By branch, counted from the lowest at each wavevector, the first 6 carry 18, 28, 21, 3, 2 and 2%, and the other 33 together 26%.", "These are the 8 modes with the largest shares of the heat on this mesh of 630 wavevectors, each with its number of equivalent wavevectors, its frequency, speed and lifetime, and their joint share: branch 3 at q = (1/5, 0, 0), ×2, 29 cm⁻¹, 5.1 km/s, 22 ps, 3.1%; branch 2 at q = (1/5, 1/9, 0), ×4, 26 cm⁻¹, 2.9 km/s, 28 ps, 2.6%; branch 3 at q = (0, 1/9, 0), ×2, 34 cm⁻¹, 4.6 km/s, 15 ps, 2.2%; branch 3 at q = (1/5, 1/9, 0), ×4, 44 cm⁻¹, 4.6 km/s, 8.7 ps, 2.1%; branch 2 at q = (1/5, 0, 0), ×2, 14 cm⁻¹, 2.4 km/s, 59 ps, 1.9%; branch 2 at q = (0, 1/9, 0), ×2, 20 cm⁻¹, 3.0 km/s, 26 ps, 1.6%; branch 2 at q = (1/5, 0, −1/7), ×2, 24 cm⁻¹, 3.0 km/s, 25 ps, 1.5%; branch 3 at q = (0, 1/9, 1/7), ×4, 40 cm⁻¹, 3.9 km/s, 7.4 ps, 1.3%. The modes nearest Γ also stand for the longer waves that the mesh misses, so their shares, and those of the lowest frequencies, depend on the mesh.", "It would be 3% higher without four-phonon scattering, 1% higher with one isotope of each element, and the same by relaxation times, which treat every collision as resisting the flow. Tunnelling between modes gives 14% of it, or 0.28 W/(m K), which is left out of the shares of the heat above. Our own correction for the longest sound waves, which phono3py's mesh samples poorly, gives 10% of the conductivity. In grains of 100 nm, whose walls scatter every phonon, it is 1.70 W/(m K), or 84% as much. That includes 0.28 W/(m K) of tunnelling, which was calculated again with the walls' scattering added to the modes' widths. Of the heat in those grains, tunnelling aside, half is carried below 60 cm⁻¹ and nine tenths below 407, and the lowest three branches carry 60%. With tunnelling, the conductivity within such a grain is 1.61 W/(m K) along a, 2.05 along b and 1.38 along c. Tunnelling isn't calculated again for the mean values without four-phonon scattering and with one isotope of each element, but is held at 0.28 W/(m K).", "By the fitted force constants, the lowest optical mode at Γ is 70 cm⁻¹, moving the atoms mostly along b, with 69% of its kinetic energy on Sr, 17% on As and 14% on O; and the lowest mode of the waves that double the cell, at q = (1, 0, 1/2), is 20 cm⁻¹, moving the atoms mostly along b, with 33% of its kinetic energy on As, 30% on O (15% on O1), 22% on Ag and 15% on Sr. Under 40 cm⁻¹ the fit can be off by tens of cm⁻¹, and can hide a weak instability. A mode can be low because its atoms are heavy, so these shares needn't show which atom is held most loosely.", "Its harmonic spectrum, by frozen waves, leaves it unsettled whether any mode is imaginary. The lowest came out at 10i cm⁻¹ at q = (1/3, 0, −1/3).", "The remaining notes are on the crystal's structure and ground state.", "Without a U, the gap in r²SCAN of a compound with moments on an open d shell can be several times too narrow."]}, "run_times": {"this_property": ["Drawing of randomly displaced supercells: 3 s on 4 vCPUs (Intel Xeon).", "r²SCAN single point, 58 runs (spin-polarised): from 20 s (78 atoms, 4 k-points) to 2.5 min (130 atoms, 2×2×2 k-mesh) on 16 vCPUs (AMD EPYC), summing to 52 min.", "PBEsol+U single point, 4 runs (26 atoms, spin-polarised): from 10 s (30 k-points) to 29 s (128 k-points) on 16 vCPUs (AMD EPYC), summing to 76 s.", "PBEsol+U search for the lowest filling of the orbitals (26 atoms, 8 k-points, spin-polarised, light settings): 31 s on 4 vCPUs (AMD EPYC).", "PBEsol+U relaxation, 2 runs (26 atoms, 60 k-points, spin-polarised): 24 s (2 steps) and 48 s (9 steps) on 16 vCPUs (AMD EPYC).", "PBEsol+U single point with band energies, 3 runs (26 atoms, 100 k-points, spin-polarised): from 23 s (bands at 15 k-points) to 56 s (bands at 191 k-points) on 16 vCPUs (AMD EPYC), summing to 1.9 min.", "PBEsol+U DFPT permittivity and Born charges with their ground state (26 atoms, 60 k-points, further k-points of its own for the field's response, spin-polarised): 3.3 min on 16 vCPUs (AMD EPYC).", "phono3py and FourPhonon, phonon Boltzmann transport with three-phonon scattering and randomly sampled four-phonon processes, after a fit of force constants to given forces (13 atoms, 630 three-phonon q-points): 6.1 min on 16 vCPUs (AMD EPYC).", "Together these used 18 vCPU-hours."]}}